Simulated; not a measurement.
{"formula": "C18H17NO4", "space_group": "P2_1", "property": "refractive index and optical absorption", "method": {"name": "r²SCAN+rVV10 by independent particles, moved to HSE06's gap, without excitons, local fields, phonons or spin–orbit coupling", "program": "dft", "known_error": "In our tests on three crystals of molecules or rare-gas atoms the refractive index was 6 to 9% too high, partly because their relaxed cells are denser than the measured ones."}, "notes": ["Local fields, which are strong in a molecule or a molecular ion, would lower the index most along its bonds, and can halve the birefringence, though they hardly changed a carbonate's.", "The onsets rest on HSE06's gap, which is too narrow in such crystals, and leave out excitons, which lower a real edge and so take back much of that error, or reverse it. In our two tests, that gap lay 0.3 and 0.4 eV above the measured edge of absorption.", "Coordinates of k are in the reciprocal axes of the conventional cell.", "The remaining notes are on the crystal's structure and ground state.", "In a crystal of molecules, the gap in r²SCAN+rVV10 was typically 35 to 45% narrower than by G₀W₀ in our tests."], "structure": {"cell": {"a": 5.33, "b": 12.616, "c": 10.821, "beta": 92.23}, "sites": [["C", "2a", -0.0088, 0, 0.189], ["C", "2a", 0.0426, 0.5913, 0.9], ["C", "2a", 0.0418, 0.8233, 0.3434], ["C", "2a", 0.0398, 0.0686, 0.9652], ["C", "2a", 0.0576, 0.2411, 0.2409], ["C", "2a", 0.1245, 0.9566, 0.9411], ["C", "2a", 0.1585, 0.6065, 0.1286], ["C", "2a", 0.1693, 0.3339, 0.7354], ["C", "2a", 0.1693, 0.3917, 0.3702], ["C", "2a", 0.1943, 0.4221, 0.8115], ["C", "2a", 0.2031, 0.9885, 0.2671], ["C", "2a", 0.2274, 0.9007, 0.3445], ["C", "2a", 0.2337, 0.3241, 0.2799], ["C", "2a", 0.2755, 0.5563, 0.4993], ["C", "2a", 0.2872, 0.2058, 0.046], ["C", "2a", 0.3161, 0.479, 0.4125], ["C", "2a", 0.3664, 0.089, 0.5914], ["C", "2a", 0.4803, 0.6275, 0.496], ["H", "2a", 0.034, 0.4025, 0.0529], ["H", "2a", -0.0104, 0.3822, 0.4126], ["H", "2a", 0.0635, 0.7555, 0.4046], ["H", "2a", 0.0886, 0.6019, 0.2218], ["H", "2a", 0.1188, 0.5604, 0.5593], ["H", "2a", 0.2145, 0.688, 0.1098], ["H", "2a", 0.1962, 0.9512, 0.8482], ["H", "2a", 0.2401, 0.6147, 0.9033], ["H", "2a", 0.1895, 0.1148, 0.6256], ["H", "2a", 0.2711, 0.9312, 0.0074], ["H", "2a", 0.3156, 0.2742, 0.7381], ["H", "2a", 0.3245, 0.5562, 0.1243], ["H", "2a", 0.3592, 0.4297, 0.8728], ["H", "2a", 0.3499, 0.0482, 0.2689], ["H", "2a", 0.393, 0.8929, 0.4052], ["H", "2a", 0.4089, 0.3314, 0.2338], ["H", "2a", 0.5097, 0.6975, 0.552], ["O", "2a", 0.1311, 0.7174, 0.7042], ["O", "2a", 0.2615, 0.1362, 0.9532], ["O", "2a", 0.4443, 0.2749, 0.0477], ["O", "2a", 0.4612, 0.9992, 0.6429], ["N", "2a", 0.1103, 0.1835, 0.1337]], "relaxed_in": "r²SCAN+rVV10", "starting_structure": "a measured one from the Crystallography Open Database"}, "values": {"refractive_index_at_long_wavelengths": 1.8, "electronic_permittivity": 3.22, "refractive_index_at_589_nm": 1.89, "refractive_index_at_589_nm_by_polarisation": {"at 42° from c": 1.76, "at 44° from a": 1.87, "along b": 2.02}, "birefringence_at_long_wavelengths": 0.153, "birefringence_at_589_nm": 0.252, "abbe_number": 9.2, "onset_of_direct_absorption_at_1_per_μm_eV": 3.41, "onset_above_band_gap_eV": 0.17, "onset_of_direct_absorption_at_10_per_μm_eV": 3.41, "direct_absorption_at_589_nm_per_μm": 0, "efficiency_of_an_ideal_solar_cell_0.5_μm_thick_by_direct_absorption_percent": 1.0}, "ground_state": {"method": "r²SCAN+rVV10", "program": "dft", "energy_above_hull_meV_per_atom": 203, "magnetic_order": "none"}, "notes_on_the_results": {"notes": ["Every transition is moved up by 0.70 eV, which makes the least direct gap 3.41 eV, as in HSE06. The band gap in HSE06 is 3.24 eV, and without phonons nothing is absorbed between the two.", "The transition across r²SCAN+rVV10's least direct gap, at the zone-boundary point k = (0.5, 0, 0), is weak: its Kane energy 2|p|²/m is 0.98 eV, as a mean over polarisations. The first transition at that point whose mean Kane energy is 1 eV or more lies 0.09 eV higher. But absorption is strong just above that gap, so the transition across the least direct gap doesn't describe the edge.", "Some polarisation reaches 1 per μm at 3.41 eV, and at 4.01 eV all of them do, a spread of 0.60 eV. The first polarisation lies along b and the last along b, 0° apart. In between, the strongest absorption falls back to 0.00 per μm, at 3.86 eV.", "Up to 10 eV, the mean ε₂, smoothed by 0.1 eV, has 5 peaks, of which the lowest in energy and the most prominent are 7.8 at 3.5 eV, 4.4 at 6.0 eV, 1.5 at 7.0 eV and 1.3 at 7.5 eV.", "The remaining notes are on the crystal's structure and ground state.", "Its volume ends 8% smaller than in the measured structure from which it began. The calculation leaves out thermal and zero-point expansion."]}, "run_times": {"this_property": ["HSE06 single point with band energies (80 atoms, 20 k-points, bands at 6 k-points): 1.7 min on 32 vCPUs (Intel Xeon).", "r²SCAN+rVV10 single point with independent-particle optics (80 atoms, 36 k-points, 18-point k-mesh for the optics, 301 bands, k·p interpolation between the k-points): 2.1 min on 16 vCPUs (Intel Xeon).", "r²SCAN+rVV10 single point with independent-particle optics (80 atoms, 36 k-points, 1 k-point for the optics, 109 empty bands): 1.7 min on 16 vCPUs (Intel Xeon).", "Together these used 1.9 vCPU-hours."]}}